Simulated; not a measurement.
{"formula": "Zr2Ru5ZnSi2", "space_group": "P4/mbm", "property": "optical response and colour of a metal", "method": {"name": "r²SCAN", "program": "dft", "known_error": "In our tests on 21 metals, its reflectance near 633 nm missed the measured one by 4 percentage points in the median, but by 19 to 28 in copper, TiN and AuAl₂, and in an earlier test by 38 in VN."}, "notes": ["The spectrum is that of independent particles, without local fields or spin–orbit coupling. The free electrons' damping isn't calculated, but taken as 0.1 eV. The transitions between bands are smeared by 0.1 eV, and their lifetimes, which would smooth peaks and dips, are left out.", "A reflectance is a flat surface's at normal incidence, and the colour is that of its mirror reflection in daylight. They and ε are means over polarisations. The film is free-standing and has that mean ε, and the sunlight is AM1.5G. The sphere is far smaller than the wavelength, and a value for a range is a mean over photon energy.", "The lowest plasmon is taken as the first energy at which ε₁ rises through zero with an ε₂ under 2, or under 5 if that zero is sharp. The strongest peak of energy loss can lie far higher. Over 8 eV ε₁ often grazes zero, so the plasmon can be many eV wide, and another zero could have counted. Its energy hasn't been tested against measurement."], "structure": {"cell": {"a": 9.644, "c": 3.22}, "sites": [["Zr", "4g", 0.1725, 0.6725, 0], ["Ru", "2c", 0, 0.5, 0.5], ["Ru", "8j", 0.0657, 0.2077, 0.5], ["Zn", "2a", 0, 0, 0], ["Si", "4g", 0.3709, 0.8709, 0]], "relaxed_in": "r²SCAN", "starting_structure": "a calculated one from the Alexandria database"}, "values": {"unscreened_plasma_energy_of_free_electrons_eV": 2.77, "least_unscreened_plasma_energy_over_polarisations_eV": 2.1, "polarisation_of_plasmon_and_onset": "along c", "lowest_plasmon_eV": 20.68, "interband_onset_eV": null, "reflectance_percent": {"450 nm": 51, "550 nm": 51, "633 nm": 52, "650 nm": 52}, "permittivity_at_633_nm": {"ε1": 10, "ε2": 24}, "interband_ε2": {"0.5 eV": 47, "0.75 eV": 19, "1 eV": 15, "1.25 eV": 22, "1.5 eV": 24, "2 eV": 24, "3 eV": 21, "5 eV": 10}, "colour_CIELAB": {"L*": 77, "a*": 1, "b*": 0, "C*": 1}, "sunlight_absorbed_by_an_opaque_piece_percent": 48, "daylight_through_a_10_nm_film_percent": 19, "width_of_hyperbolic_range_eV": 0.0, "absorption_of_a_small_sphere_in_water_um2_per_um3": {"400 to 700 nm": 10, "700 to 1350 nm": 3.8}, "mean_interband_ε2_from_800_to_2500_nm": 22}, "ground_state": {"method": "r²SCAN", "program": "dft", "energy_above_hull_meV_per_atom": 25, "magnetic_order": "none"}, "notes_on_the_results": {"notes": ["The free electrons' plasma energy is 2.77 eV (2.1 across c and 3.8 along c). The plasmon is given for light polarised along c, where the crystal conducts best. That polarisation's ε₁ first rises through zero at 0.83 eV, but with an ε₂ of 18 that is too damped to count as a plasmon. The lowest zero that is sharp, or has little loss, is the plasmon at 20.68 eV.", "Up to 8 eV, the mean ε₂ of the transitions between bands has a local peak of 25 at 1.7 eV. For light polarised along c, the ε₂ of the transitions between bands is already over 1 at 0.3 eV, the lowest energy that is looked at, so no onset is given. A clear window, in which it stays under 1 just above the plasmon, is looked for only where the plasmon lies under 5 eV.", "The absorption of a small sphere of it in water has no strong, clear peak between 0.5 and 5 eV, but rises to 52 μm² per μm³ by 5 eV. The sphere's plasmon needs ε₁ near −3.5 and a small ε₂.", "From 7.00 eV to 7.59 eV, ε₁ is negative for one polarisation and positive for another, and that is the widest of several such stretches. But to count as hyperbolic it has to be larger in size than ε₂ in both, and no such range is 0.05 eV wide. Within that stretch it comes nearest at 7.20 eV, where ε is 0.41 + 6.1i across c and −1.9 + 5.8i along c."]}, "run_times": {"this_property": ["r²SCAN single point with independent-particle optics (20 atoms, 224 k-points, 112-point k-mesh for the optics, 287 bands, k·p interpolation between the k-points): 5.5 min on 4 vCPUs (Intel Xeon)."]}}